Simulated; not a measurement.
{"formula": "SrIn2O4", "space_group": "Fd-3m", "property": "elastic stiffness", "method": {"name": "r²SCAN, from the stresses under strains of about 1% with the atoms relaxed, at 0 K", "program": "dft", "known_error": "In our tests of r²SCAN on semiconductors and insulators without moments, the bulk modulus was typically 6% from the measured one (167 crystals), and the shear modulus 4%, mostly too high (57)."}, "notes": ["The constants are the independent ones, in Voigt's notation.", "The first three moduli are a polycrystal's, as Hill's means of Reuss's and Voigt's bounds, and they give the sound speeds and the Debye temperature. The hydrostatic bulk modulus is a single crystal's, in the limit of zero pressure. The minimum conductivity is Cahill's estimate of what vibrations alone would carry in the same solid fully disordered, at high temperature, and isn't the crystal's.", "An elastically stable crystal can still have unstable vibrations.", "The remaining notes are on the crystal's structure and ground state.", "The gap of an oxide of Zn, Cd, In or tetravalent Sn in r²SCAN is often half the real one."], "caution": "Some of these results are doubtful; see the notes after them.", "values": {"bulk_modulus_GPa": 129, "shear_modulus_GPa": 30.8, "young_modulus_GPa": 85.7, "poisson_ratio": 0.39, "elastically_stable": true, "elastic_constants_GPa": {"C11": 147, "C12": 120, "C44": 53.6}, "density_g_per_cm3": 5.96, "hydrostatic_bulk_modulus_GPa": 129, "bulk_modulus_bounds_GPa": [129, 129], "shear_modulus_bounds_GPa": [24.2, 37.5], "universal_anisotropy_index": 2.7, "bulk_over_shear_modulus": 4.18, "young_moduli_along_x_y_z_GPa": [38.6, 38.6, 38.6], "linear_compressibilities_along_x_y_z_per_TPa": [2.58, 2.58, 2.58], "longitudinal_sound_speed_km_per_s": 5.34, "transverse_sound_speed_km_per_s": 2.27, "mean_sound_speed_km_per_s": 2.57, "debye_temperature_K": 309, "minimum_lattice_thermal_conductivity_W_per_m_K": 0.9}, "structure": {"origin_choice": 2, "cell": {"a": 9.471}, "sites": [["Sr", "8a", 0.125, 0.125, 0.125], ["In", "16d", 0.5, 0.5, 0.5], ["O", "32e", 0.2681, 0.2681, 0.2681]], "relaxed_in": "r²SCAN", "starting_structure": "a calculated one from the Alexandria database"}, "ground_state": {"method": "r²SCAN", "program": "dft", "energy_above_hull_meV_per_atom": 60, "magnetic_order": "none"}, "notes_on_the_results": {"notes": ["The crystal is so anisotropic that its polycrystal's shear modulus, and what follows from that, is only a rough guide.", "The remaining notes are on the crystal's structure and ground state.", "The crystal lies 60 meV per atom above another structure of this formula, a measured one (COD 2002261) in space group Pnma."]}, "run_times": {"this_property": ["r²SCAN relaxation in a fixed cell for the elastic constants, 2 runs (14 atoms, 5×5×5 k-mesh): 9 s (3 steps) and 11 s (4 steps) on 16 vCPUs (AMD EPYC).", "r²SCAN relaxation in a fixed cell for the elastic constants (14 atoms, 5×5×5 k-mesh, 2 steps): 14 s on 4 vCPUs (AMD EPYC).", "Together these used 6.3 vCPU-minutes."]}}